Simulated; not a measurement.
{"formula": "MnH2C6O4S", "space_group": "C2/c", "property": "band gap and magnetic moments under pressure", "method": {"name": "r²SCAN+rVV10, from cells of slightly less and more volume with the shape and atoms relaxed, at 0 K", "program": "dft", "known_error": "In our tests of r²SCAN on nine mostly stiff crystals without moments, the gap's dE/d ln V was on average 1.0 eV from the measured one and its dE/dP 7 meV per GPa, though a soft crystal's error per GPa can be many times that, and those tests say nothing of a magnet's slopes."}, "notes": ["Its molecules, chains or layers are only weakly bound to one another, so the modulus, and any slope per GPa, is rough.", "The remaining notes are on the crystal's structure and ground state.", "Without a U, the gap in r²SCAN+rVV10 of a compound with moments on an open d shell can be several times too narrow.", "r²SCAN+rVV10 can choose the wrong magnetic order, or give one to a crystal that really has none."], "values": {"gap_slope_with_pressure_meV_per_GPa": -117, "gap_slope_with_log_volume_eV": 2.53, "least_direct_gap_slope_with_log_volume_eV": 2.54, "log_moment_slope_with_log_volume": 0.01, "hydrostatic_bulk_modulus_GPa": 21.6}, "structure": {"cell": {"a": 4.562, "b": 26.264, "c": 6.033, "beta": 110.16}, "sites": [["Mn", "4e", 0, 0.2228, 0.25], ["H", "8f", 0.2246, 0.4277, 0.9668], ["C", "8f", 0.071, 0.369, 0.1611], ["C", "8f", 0.1227, 0.4173, 0.0976], ["C", "8f", 0.1399, 0.3248, 0.0345], ["O", "8f", 0.0236, 0.2842, 0.4881], ["O", "8f", 0.1518, 0.1696, 0.0547], ["S", "4e", 0, 0.4624, 0.25]], "relaxed_in": "r²SCAN+rVV10", "starting_structure": "a measured one from the Crystallography Open Database"}, "ground_state": {"method": "r²SCAN+rVV10", "program": "dft", "energy_above_hull_meV_per_atom": 200, "band_gap_eV": 2.27, "magnetic_order": "antiferromagnetic"}, "notes_on_the_results": {"notes": ["With 2% less and more volume (steps of 0.02 in ln V), and the shape and atoms relaxed, in the same magnetic order, the pressure changes by +0.48 and −0.38 GPa, which is a bulk modulus of 21.6 GPa. Each 1% of volume changes a by 0.28%, b by 0.40% and c by 0.20%, and the angles too.", "The r²SCAN+rVV10 gap changes by −52 meV when squeezed and by +49 meV when stretched, so dE/d ln V is 2.53 eV and dE/dP is −116.9 meV per GPa.", "The least direct gap changes by −53 meV when squeezed and by +49 meV when stretched, so its dE/d ln V is 2.54 eV and its dE/dP is −117.7 meV per GPa.", "The integral of the spin density's size, which is 0.35 μB per atom, changes by −0.03% when squeezed and by +0.02% when stretched, so d ln m/d ln V is 0.01."]}, "run_times": {"this_property": ["r²SCAN+rVV10 relaxation in a fixed cell, 11 runs (56 atoms, 72 k-points, spin-polarised): from 2.1 min (4 steps) to 4.3 min (7 steps) on 16 vCPUs (AMD EPYC), summing to 35 min.", "r²SCAN+rVV10 single point with band energies, 3 runs (56 atoms, 72 k-points, bands at 48 k-points, spin-polarised): 69 to 82 s each on 16 vCPUs (AMD EPYC), summing to 3.8 min.", "Together these used 10 vCPU-hours."]}}